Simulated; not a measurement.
{"formula": "MgZrIrAl", "space_group": "F-43m", "property": "spin–orbit splittings at the band edges", "method": {"name": "r²SCAN with spin–orbit coupling", "program": "dft", "known_error": "In our tests on 11 semiconductors with no atom heavier than tellurium, r²SCAN's split-off energies were typically 5% under the measured ones (in Carrier and Wei, arXiv:cond-mat/0403409), while its gaps are usually too narrow, and its spin splittings have had only one test against measurement (Sakano et al., arXiv:1205.3005)."}, "notes": ["The bands, and so the gap, were made self-consistent with spin–orbit coupling, with no atom moved.", "The remaining notes are on the crystal's structure and ground state.", "In an intermetallic compound, boride, carbide or silicide of a transition metal, the gap in r²SCAN can be too wide as well as too narrow."], "values": {"r²SCAN_gap_without_the_coupling_eV": 1.15, "r²SCAN_gap_with_the_coupling_eV": 1.15, "valence_top_at": "L", "conduction_bottom_at": "X", "valence_spin_splitting_meV": 0, "valence_spin_splitting_coefficient_α_eV_Å": 0.05, "conduction_spin_splitting_meV": 0, "conduction_spin_splitting_coefficient_α_eV_Å": 0.09}, "structure": {"cell": {"a": 6.422}, "sites": [["Mg", "4a", 0, 0, 0], ["Zr", "4c", 0.25, 0.25, 0.25], ["Ir", "4b", 0.5, 0.5, 0.5], ["Al", "4d", 0.75, 0.75, 0.75]], "relaxed_in": "r²SCAN", "starting_structure": "a calculated one from the Open Quantum Materials Database"}, "ground_state": {"method": "r²SCAN", "program": "dft", "energy_above_hull_meV_per_atom": 53, "magnetic_order": "none"}, "notes_on_the_results": {"notes": ["Without the coupling, neither edge is a threefold level that lies clear of the other bands, so no split-off energy is given.", "Spins at the valence edge: the band's two branches lie within 1 meV of each other. Near L they part by 2αk, with a linear coefficient α of 0.05 eV Å along [1 1 1] and next to nothing across it. The two branches carry next to no spin.", "Spins at the conduction edge: the band's two branches lie within 1 meV of each other. Near X they part by 2αk, with a linear coefficient α of 0.09 eV Å across [1 0 0] and next to nothing along it. The spins turn the opposite way to k as k goes round the point, in Dresselhaus's pattern. Their component along any one axis makes up at most 50% of their squared length, with each direction of k weighted by its splitting squared. The points that are equivalent to it, or nearly, have other axes, and over them all the share is 33%. Rashba's pattern makes up 0% of the spins' squared length, with the same weights."]}, "run_times": {"this_property": ["r²SCAN+SOC single point with band energies (4 atoms, 5×5×5 k-mesh, with a search for the band edges over many further k-points): 13 s on 4 vCPUs (AMD EPYC)."]}}